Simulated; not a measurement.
{"film": "Rh", "face": "Rh(111)", "precursor": "Rh(CH2CHCHCH2)Cp", "co_reactants": ["O2", "H2"], "abbreviations": {"CpH": "cyclopentadiene, C5H6", "Cp": "cyclopentadienyl, C5H5"}, "about": "A calculated cycle of thermal atomic layer deposition (ALD), in growth on one face of the film itself, so it says nothing of nucleation on another material. Its values are calculated, and use a measurement only where they say so. The precursor and the process may never have been tried, and volatility wasn't calculated. * marks an adsorbed species, (g) a gas and (s) a solid. Formulas show which atoms are joined, and no multiple bonds.", "caveat": "In rev-vdW-DF2's tests of this slab with Cl, CO and an adatom, a finer k-mesh than the energies' moved an energy of adsorption by up to 0.01 eV (0.6%), a wider cell (where the site was the same) by 0.04 eV (2.1%), and more held layers by 0.06 eV (3.0%), where the percentages are of those energies' mean size. The clean slab has no moment in rev-vdW-DF2, but r²SCAN+rVV10 has a magnetic state that is 3 meV an atom lower, which isn't used.", "series": ["Thermal ALD on Rh(111) with O2 and then H2, in which the metal's precursor changes", "Thermal ALD on Rh(111) from Rh(CH2CHCHCH2)Cp, in which the co-reactant changes", "Thermal ALD from Rh(CH2CHCHCH2)Cp and O2 and then H2, in which the film or its face changes"], "conditions": "Rh(CH2CHCHCH2)Cp at 10 Pa for 2 s, then O2 at 100 Pa for 10 s, then H2 at 100 Pa for 10 s, each followed by 5 s in vacuum.", "method": {"slab": "The slab was cut from the crystal at rev-vdW-DF2's lattice (a = 3.811 Å), and is 6.6 Å thick, with its lowest 50% of atoms held.", "dft": "Plane-wave PAW DFT in our DFT code. Each adsorbed fragment and each step was calculated alone on a slab about 11 to 14 Å wide. Learned potentials proposed poses and paths, and rev-vdW-DF2 gave the structures and the adsorbates' harmonic vibrations. r²SCAN+rVV10, optB88-vdW and RPBE are single points on those. optB88-vdW is close kin to rev-vdW-DF2, so their agreement shows little. RPBE has no dispersion, and can leave a molecule unbound on those structures, which acts as a false barrier to its landing, so its kinetics means little for bulky precursors.", "network": "The steps were listed by rule: the loss of each ligand, the scissions of small fragments, chosen transfers of H and of ligands, and the ways to volatile products. A step outside that list may be faster. A metal complex or silane that any of our cycles doses is taken only in the pose in which it lands, even where a step makes it on the face. Some have a form that is lower by 0.2 to about 2 eV, so such a step can be far too slow. A larger ligand breaks down only by the one or two routes that a rough search with the learned potential PET-MAD found easiest, and takes H in one order. That choice matters: for one Ru precursor, adding other cycles' carbon fragments cut the growth 7 to 600 times, and the precursor's own deposition thousands of times.", "rates": "Harmonic transition-state theory, on the adsorbates' own modes less a saddle's lowest, with those under 50 cm⁻¹ raised to that, and ideal gases with their full entropy. There's no tunnelling, and equivalent paths count once. Diffusion and a molecule's landing in its adsorbed state are assumed to have no barrier. An atom joins or leaves a solid, with no barrier, as a bare adatom. On a flat face a lone one usually lies well above the solid, so the last ligand may leave more easily at a real step or island. A metal atom can also do so with one of the face's O, as at a kink, and in a further run with one halogen. Either can give etching, which may or may not be real. Where DFT's layers of a compound film's own elements, or of Al or Zn, gather into islands, atoms also pass straight between those and the solids, which can speed etching as well as growth, though a step's values are a lone adatom's. Other atoms first have to leave theirs.", "simulation": "Our own mean-field rate equations, with 15 sites a nm² and nothing fitted to measurements, ran from the clean face for up to 100 cycles. Residues can go on building up for thousands, so even a growth that isn't marked as still changing may later fall, or stop. By-products never return, one with a metal, Si or B but no C or H leaves no faster than its vapour pressure in that functional allows (where it isn't also a reactant, and the calculated solids and 100 Pa of O2 can make it up; RPBE's is often many powers of ten above the others', and can give false etching), and the face keeps its structure. In a cycle, residues stay on top and block the face, and a solid that their chemical potentials favour is only noted. The precursor was also run by itself, on the steps that all its cycles on this face share, and once more with its metal's carbides, nitrides, oxides and phosphides free to grow and one atomic layer of the film within reach. Any carbon of its own can also become graphite, with no barrier, in a third such run, and in no other. In those three its own O, and its N except on a nitride, are crowded as its other fragments are. No other solid has a surface of its own, so the model can miss the growth of an oxide that ends a real window. The cycles ended sooner only where they repeated exactly, or were very slow to integrate. Any others are marked as still changing if their deposit varied by over 5% plus 0.005 atoms a nm² in the last 30, unless they swing. A swing's mean can depend on the time steps. Bare foreign adatoms that are under 1e-20 a site name no solid, unless the face also holds islands of them, or bare carbon chains.", "crowding": "A fragment's binding weakens as in DFT's layers of it, or of one with the same two or more atoms other than H, and steeply beyond the densest, which a small cell can make too sharp for a large ligand. Any other, and NH3, is raised by the layer's spreading pressure times its van der Waals footprint, and if it's volatile by at most its binding. Any attraction in DFT's layers is left out, unless single atoms gather into islands. A gas with a calculated vapour pressure counts as volatile above 1e-4 Pa, a sharp switch that can itself start or stop the growth. Only this cycle's own layers lend their curves, so another cycle on this face may crowd the same fragment differently. A molecule that may lie on top of the layer takes almost no room, so one that evaporates slowly can pile up past a layer. A metal complex's saddle is raised as its reactants are, and any other by the mean of its two sides. There are no hydrogen bonds between unlike species, so NH3 and H2O are hindered too much. In 5678 of our rev-vdW-DF2 calculations of a fragment or a saddle in a layer of another, made after this rule was chosen, the mean rise was 0.52 eV, and 0.80 eV by this rule, whose mean error was 0.50 eV (77% of the rises' mean size). 40% of those layers were of O, CO, Cl or F, and 75% on pure metals. A full layer can jam, since a step's products need their whole size in it, which can give a false lack of growth. Growth can be very sensitive to those sizes: making one residue 7% smaller cut one cycle's a hundredfold, and giving fragments that differ only in H their own sizes, in place of one, moved some onsets by over 200 K, in several functionals alike. The model also assumes that H crowds only H, that bare metal atoms crowd only each other, that a co-reactant's own O, N, halogen, Si, B, Al or Zn species crowd only each other (but for O beside a halide or oxide precursor), and that all the rest crowd each other. In DFT's layers those groups do crowd each other. The assumption stands in for a real layer's defects and for reactions on top of it, so the groups' amounts can add up to more than a real face holds. One further run has a single group. Where a layer was calculated in two cells, and its lone fragment binds more strongly in the wider one than in the narrower, that gain counts as part of the crowding here, also for the fragments that take its curve, and so isn't in the printed steps."}, "checks_against_measurements": ["This model missed our pass mark against published processes (70% of each outcome right, and temperatures within 50 K, better than guessing their median and 75% in order). So did an earlier version, whose cases guided its changes. It ran at its own doses, on flat faces, and is fitted to no case, but wasn't built blind to any. Growth counted, self-limited or not, at any temperature that the paper tried, unless one foreign solid stayed favoured. The figures are rev-vdW-DF2's. Its new cases are too few for a pass. Of 6 processes that grew the metal, it grew it in 3, but all of those are just old cases with one more dose. In 6 that grew an oxide or a nitride, it grew no metal, but nothing else either. For 7 precursors, its temperatures of decomposition were a mean 219 K from the published ones (42% of the absolute temperature; +162 K with its sign), or 120 K (23%; +40 K) if their carbon can become graphite, against 85 K for guessing their median. Many of the published ones are only upper bounds, and one is disputed. On the old cases, which are no test of the changes, it grew the metal in 19 of the 24 that did (RPBE in 4, and rev-vdW-DF2 in 2 if every adsorbate crowds every other), and wrongly in 3 of the 11 that didn't. It was off by 78 K (16%; +58 K) in 18 lowest reported temperatures of growth, against 47 K for guessing, and by 267 K (50%; +255 K) in 8 of decomposition, or 126 K (24%; +37 K) with graphite, against 86 K. Temperatures outside 50 to 650 °C count as those ends, and without graphite 9 of the 15 precursors didn't decompose below 650 °C. Most of the processes that grew the metal burn the ligands of Ru, Rh or Ir, and none confirms the model's growth from a chloride, or of a silicide or an aluminide.", "Against the tabulated enthalpies of 26 whole reactions of 12 precursors (halides, carbonyls and RuO₄), for each molecule of precursor, the mean absolute error was 1.57 eV (47% of the mean size) in rev-vdW-DF2, 1.59 (47%) in r²SCAN+rVV10, 1.94 (57%) in optB88-vdW and 1.76 (52%) in RPBE. Every one was too far uphill in every method, so the methods' spread doesn't show this error. VASP repeated three of them in all but RPBE, and was a further 0.05 to 0.36 eV uphill (2% to 13% of the error). In rev-vdW-DF2, 93 differences between them of over 0.3 eV (5.1 on average) were 15% off, and 95% had the right sign. So rev-vdW-DF2 missed our pass mark (0.5 eV and 15%). For 3 that burn two precursors' ligands, the mean absolute error was 5.53 eV (8.9% of the mean size) in rev-vdW-DF2, 4.46 (7.1%) in r²SCAN+rVV10, 5.67 (9.1%) in optB88-vdW and 4.88 (7.8%) in RPBE. So rev-vdW-DF2 missed our pass mark (the same).", "Against 15 barriers of small molecules on Ru, Rh, Ir and NiAl, derived from measurements (three are those of functionals that match molecular beams, one of them RPBE), the mean absolute error was 0.41 eV (46% of the mean size) in rev-vdW-DF2, 0.50 (55%) in r²SCAN+rVV10, 0.35 (39%) in optB88-vdW and 0.16 (18%) in RPBE. On average rev-vdW-DF2 put the 7 from the gas 0.56 eV (77%) too low, the 5 splittings on the surface 0.29 eV (31%) too low and the 3 recombinations 0.28 eV (22%) too high. In rev-vdW-DF2, 29 differences between them of over 0.2 eV (0.87 on average) were 58% off, and 86% had the right sign. So rev-vdW-DF2 missed our pass mark (0.2 eV and 25%, with differences under 50% off and 85% right in sign). RPBE met it. Trends between faces are barely tested. No measured case had a halogen, a precursor or a large ligand, or was on Mo or a silicide.", "Against 9 binding energies of H, O and small molecules on Ru, Rh and Ir, derived from measurements, the mean absolute error was 0.33 eV (29% of the mean size) in rev-vdW-DF2, 0.49 (43%) in r²SCAN+rVV10, 0.33 (29%) in optB88-vdW and 0.29 (25%) in RPBE. In rev-vdW-DF2, all of them were too strong. RPBE's error is mostly that of NH₃ and two alkanes, which it binds too weakly or not at all. In rev-vdW-DF2, 7 differences between them of over 0.2 eV (0.61 on average) were 25% off, and 100% had the right sign. So rev-vdW-DF2 missed our pass mark (0.2 eV and 25%, with differences under 50% off and 85% right in sign). Trends between faces are barely tested. No measured case had a halogen, a precursor or a large ligand, or was on Mo or a compound."], "this_network": {"fragments": 97, "steps": {"with a saddle": 181, "with an estimated top": 4, "left out for want of a value": 1}, "layers": 13, "left_out": ["CH2* + O* → CH* + OH*"]}, "how_steps_are_given": "Each functional's list is the reaction energy and the barrier (electronic, in eV), and log10 of the rate constant per second at 200, 300 and 400 °C. All are for the bare face, and count from reactants that lie apart, so crowding changes them. A rate is the constant times each reactant's coverage, and a landing's is for one site at its dose's pressure. The bonds and the prefactor are rev-vdW-DF2's, and the prefactor goes with the electronic barrier at 300 °C. The lists of fastest steps rank only scissions, chosen transfers and desorption, and not additions or most other reverse steps, which may be faster.", "cycle": {"simulation": "rev-vdW-DF2's at 250 °C", "outcome": "self-limited growth", "its last cycle's balance for each Rh atom, to two figures, without traces but with side reactions, which an endless supply of gas can make huge": "Rh(CH2CHCHCH2)Cp(g) + 3.3 H2(g) + 11 O2(g) → Rh(s) + 0.38 CpH(g) + 7.1 CO2(g) + 7.6 H2O(g)", "route": "One closed route along that cycle's net flows, for one unit of Rh. Others run beside it, so its net reaction needn't be the balance. On balance this route takes up no H2.", "net": {"reaction": "Rh(CH2CHCHCH2)Cp(g) + 47/4 O2(g) → Rh(s) + 9 CO2(g) + 11/2 H2O(g)", "electronic energy, and free energy at 200, 300 and 400 °C with each gas at 1 bar, in eV": {"rev-vdW-DF2": [-50.04, -50.6, -50.79, -50.99], "r²SCAN+rVV10": [-49.57, -50.13, -50.32, -50.52], "optB88-vdW": [-50.1, -50.65, -50.85, -51.04], "RPBE": [-49.09, -49.64, -49.83, -50.03]}, "agreement": "The functionals agree on the sign at 300 °C, where they differ by up to 1.02 eV, or 2% of its mean size.", "by_other_methods": {"about": "Enthalpy at 298 K, partly from measurement. The gases and the solid's free atoms are in each method, in Gaussians, with rev-vdW-DF2's vibrations. The atoms condense by their elements' measured enthalpies of sublimation (CRC Handbook, 2000), and a compound forms from its elements in rev-vdW-DF2. It has no spin–orbit coupling, whose lowering of a heavy atom would put deposition further downhill. No rate or simulation uses it. Against the tabulated enthalpies of 12 reductions of gaseous halides and oxides by H₂, the mean absolute error was 0.46 eV (20% of the mean size) in ωB97M-V, 0.55 (23%) in ωB97M(2) and 0.35 (15%) in CCSD(T). So ωB97M-V missed our pass mark (0.5 eV and 15%). On the 26 reactions by which the slabs' methods were checked, the mean absolute error was 0.72 eV (21% of the mean size) in ωB97M-V, 0.85 (25%) in ωB97M(2) and 0.32 (9.4%) in CCSD(T). On the 3 that burn ligands, the mean absolute error was 1.68 eV (2.7% of the mean size) in ωB97M-V, 1.68 (2.7%) in ωB97M(2) and 0.32 (2.1%) in CCSD(T) (on the 1 that gave a value). No scored case had Rh or Ir.", "enthalpy_at_25_°C_eV": {"CCSD(T)": -52.83, "ωB97M-V": -52.35, "ωB97M(2)": -51.94}}}, "doses": [{"dose": "Rh(CH2CHCHCH2)Cp", "sum": "Rh(CH2CHCHCH2)Cp(g) → Rh(s) + CCHCHCHC* + CCHCHC* + 3 H2(g)", "steps": [{"step": "Rh(CH2CHCHCH2)Cp(g) → Rh(CH2CHCHCH2)(Cp)*", "rev-vdW-DF2": [-2.83, 0.0, 3.7, 3.7, 3.7], "r²SCAN+rVV10": [-3.29, 0.0, 3.7, 3.7, 3.7], "optB88-vdW": [-2.8, 0.0, 3.7, 3.7, 3.7], "RPBE": [-0.57, 0.0, 3.7, 3.7, 3.5]}, {"step": "Rh(CH2CHCHCH2)(Cp)* → Rh(CH2CHCHCH2)* + (Cp)*", "rev-vdW-DF2": [-0.59, 0.0, 12.3, 12.3, 12.3], "r²SCAN+rVV10": [-0.69, 0.0, 12.3, 12.3, 12.3], "optB88-vdW": [-0.6, 0.0, 12.5, 12.5, 12.4], "RPBE": [-0.5, 0.0, 12.6, 12.6, 12.5], "bonds_at_the_saddle": "Rh–C 2.68 Å", "log10_prefactor": 12.3}, {"step": "(Cp)* → CHCHCHCHCH*", "rev-vdW-DF2": [0.36, 1.14, 1.6, 3.6, 5.0], "r²SCAN+rVV10": [0.31, 1.17, 1.3, 3.3, 4.8], "optB88-vdW": [0.44, 1.2, 0.9, 3.0, 4.5], "RPBE": [0.47, 1.23, 0.6, 2.8, 4.3], "bonds_at_the_saddle": "C–C 1.99 Å", "log10_prefactor": 13.6}, {"step": "Rh(CH2CHCHCH2)* → Rh(CH2CHCHCH)* + H*", "rev-vdW-DF2": [-0.21, 0.44, 9.5, 10.0, 10.4], "r²SCAN+rVV10": [-0.3, 0.39, 10.0, 10.5, 10.8], "optB88-vdW": [-0.1, 0.59, 7.9, 8.7, 9.3], "RPBE": [0.11, 0.63, 7.4, 8.3, 8.9], "bonds_at_the_saddle": "C–H 1.60 Å", "log10_prefactor": 13.9}, {"step": "Rh(CH2CHCHCH)* → Rh* + CH2CHCHCH*", "rev-vdW-DF2": [0.23, 0.53, 7.6, 8.6, 9.2], "r²SCAN+rVV10": [0.28, 0.53, 7.5, 8.5, 9.2], "optB88-vdW": [0.24, 0.55, 7.3, 8.3, 9.0], "RPBE": [0.22, 0.6, 6.8, 7.9, 8.6], "bonds_at_the_saddle": "Rh–C 2.73 Å", "log10_prefactor": 13.2}, {"step": "CHCHCHCHCH* → CHCHCHCHC* + H*", "rev-vdW-DF2": [-0.25, 0.33, 10.6, 11.1, 11.4], "r²SCAN+rVV10": [-0.31, 0.31, 10.8, 11.2, 11.5], "optB88-vdW": [-0.2, 0.38, 10.0, 10.6, 11.0], "RPBE": [-0.22, 0.37, 10.2, 10.7, 11.1], "bonds_at_the_saddle": "C–H 1.57 Å", "log10_prefactor": 13.9}, {"step": "CHCHCHCHC* → CCHCHCHC* + H*", "rev-vdW-DF2": [-0.23, 0.39, 10.6, 11.1, 11.6], "r²SCAN+rVV10": [-0.3, 0.35, 11.0, 11.5, 11.9], "optB88-vdW": [-0.21, 0.42, 10.2, 10.8, 11.3], "RPBE": [-0.27, 0.37, 10.8, 11.3, 11.7], "bonds_at_the_saddle": "C–H 1.50 Å", "log10_prefactor": 14.5}, {"step": "CH2CHCHCH* → CH2CHCHC* + H*", "rev-vdW-DF2": [-0.17, 0.39, 10.1, 10.7, 11.1], "r²SCAN+rVV10": [-0.27, 0.33, 10.7, 11.2, 11.5], "optB88-vdW": [-0.09, 0.47, 9.2, 9.9, 10.4], "RPBE": [-0.13, 0.43, 9.6, 10.2, 10.7], "bonds_at_the_saddle": "C–H 1.56 Å", "log10_prefactor": 14.1}, {"step": "CH2CHCHC* → CHCHCHC* + H*", "rev-vdW-DF2": [-0.03, 0.61, 7.8, 8.7, 9.3], "r²SCAN+rVV10": [-0.11, 0.59, 8.1, 8.9, 9.5], "optB88-vdW": [0.13, 0.73, 6.5, 7.6, 8.4], "RPBE": [0.15, 0.76, 6.3, 7.4, 8.2], "bonds_at_the_saddle": "C–H 1.62 Å", "log10_prefactor": 14.1}, {"step": "CHCHCHC* → CCHCHC* + H*", "rev-vdW-DF2": [-0.25, 0.33, 10.8, 11.2, 11.5], "r²SCAN+rVV10": [-0.31, 0.3, 11.0, 11.4, 11.7], "optB88-vdW": [-0.21, 0.38, 10.2, 10.7, 11.1], "RPBE": [-0.23, 0.36, 10.4, 10.9, 11.3], "bonds_at_the_saddle": "C–H 1.57 Å", "log10_prefactor": 14.1}, {"step": "2 H* → H2*, with no saddle by assumption", "times": "3", "note": "Many starts of H2* fell apart as they relaxed on the learned potential PET-MAD, so the simulation lets it split and rejoin with no saddle, beside any path that has one. DFT didn't test that.", "reaction_energy_eV": {"rev-vdW-DF2": 0.57, "r²SCAN+rVV10": 0.62, "optB88-vdW": 0.53, "RPBE": 0.53}}, {"step": "H2* → H2(g)", "times": "3", "rev-vdW-DF2": [0.47, 0.47, 9.4, 10.2, 10.7], "r²SCAN+rVV10": [0.65, 0.65, 7.4, 8.6, 9.3], "optB88-vdW": [0.39, 0.39, 10.3, 10.9, 11.3], "RPBE": [0.22, 0.22, 12.0, 12.3, 12.6], "log10_prefactor": 14.3}, {"step": "Rh* → Rh(s)", "reaction_energy_eV": {"rev-vdW-DF2": -1.55, "r²SCAN+rVV10": -1.62, "optB88-vdW": -1.47, "RPBE": -1.36}}]}, {"dose": "O2", "sum": "CCHCHCHC* + CCHCHC* + 47/4 O2(g) → 9 CO2(g) + 5/2 H2O(g) + 3 O*", "steps": [{"step": "O2(g) → O2*", "times": "47/4", "rev-vdW-DF2": [-1.7, 0.0, 5.2, 5.1, 5.1], "r²SCAN+rVV10": [-1.71, 0.0, 5.2, 5.1, 5.1], "optB88-vdW": [-1.73, 0.0, 5.2, 5.1, 5.1], "RPBE": [-0.92, 0.0, 5.2, 5.1, 5.1]}, {"step": "O2* → 2 O*", "times": "47/4", "rev-vdW-DF2": [-2.72, 0.09, 12.3, 12.4, 12.5], "r²SCAN+rVV10": [-2.93, 0.15, 11.6, 11.9, 12.0], "optB88-vdW": [-2.72, 0.08, 12.4, 12.5, 12.6], "RPBE": [-2.58, 0.11, 12.0, 12.2, 12.3], "bonds_at_the_saddle": "O–O 1.65 Å", "log10_prefactor": 13.2}, {"step": "CCHCHCHC* + O* → CCHCHCHCO*", "rev-vdW-DF2": [0.28, 1.66, -4.6, -1.5, 0.6], "r²SCAN+rVV10": [0.32, 1.81, -6.2, -2.8, -0.5], "optB88-vdW": [0.32, 1.68, -4.8, -1.7, 0.5], "RPBE": [0.29, 1.7, -5.0, -1.9, 0.4], "bonds_at_the_saddle": "C–O 1.89 Å", "log10_prefactor": 13.1}, {"step": "CCHCHCHCO* → CHCHCHC* + CO*", "rev-vdW-DF2": [-0.66, 0.7, 6.7, 8.0, 8.8], "r²SCAN+rVV10": [-0.68, 0.77, 6.0, 7.3, 8.3], "optB88-vdW": [-0.6, 0.71, 6.6, 7.9, 8.8], "RPBE": [-0.77, 0.53, 8.6, 9.5, 10.1], "bonds_at_the_saddle": "C–C 1.82 Å", "log10_prefactor": 14.1}, {"step": "CHCHCHC* → CCHCHC* + H*", "values": "as above"}, {"step": "CCHCHC* + O* → CCHCHCO*", "times": "2", "rev-vdW-DF2": [0.0, 1.73, -4.7, -1.5, 0.8], "r²SCAN+rVV10": [0.07, 1.94, -6.9, -3.3, -0.8], "optB88-vdW": [-0.02, 1.65, -3.8, -0.8, 1.4], "RPBE": [-0.1, 1.61, -3.4, -0.4, 1.7], "bonds_at_the_saddle": "C–O 1.89 Å", "log10_prefactor": 13.8}, {"step": "CCHCHCO* → CHCHC* + CO*", "times": "2", "rev-vdW-DF2": [-0.43, 0.87, 4.9, 6.5, 7.6], "r²SCAN+rVV10": [-0.47, 0.92, 4.3, 6.0, 7.2], "optB88-vdW": [-0.42, 0.87, 4.9, 6.5, 7.6], "RPBE": [-0.56, 0.68, 6.9, 8.1, 9.0], "bonds_at_the_saddle": "C–C 1.80 Å", "log10_prefactor": 14.1}, {"step": "CHCHC* → CCHC* + H*", "times": "2", "rev-vdW-DF2": [0.23, 0.75, 6.4, 7.6, 8.4], "r²SCAN+rVV10": [0.19, 0.75, 6.4, 7.6, 8.4], "optB88-vdW": [0.32, 0.84, 5.5, 6.8, 7.8], "RPBE": [0.29, 0.81, 5.8, 7.1, 8.0], "bonds_at_the_saddle": "C–H 1.63 Å", "log10_prefactor": 14.2}, {"step": "CCHC* → CHC* + C*", "times": "2", "rev-vdW-DF2": [-0.02, 1.13, 2.1, 4.2, 5.6], "r²SCAN+rVV10": [-0.18, 1.13, 2.2, 4.2, 5.6], "optB88-vdW": [0.04, 1.13, 2.2, 4.2, 5.6], "RPBE": [0.07, 1.18, 1.6, 3.7, 5.2], "bonds_at_the_saddle": "C–C 2.15 Å", "log10_prefactor": 14.1}, {"step": "CHC* → CH* + C*", "times": "2", "rev-vdW-DF2": [-0.45, 0.87, 3.6, 5.2, 6.3], "r²SCAN+rVV10": [-0.57, 0.85, 3.9, 5.4, 6.5], "optB88-vdW": [-0.45, 0.86, 3.7, 5.2, 6.3], "RPBE": [-0.42, 0.87, 3.6, 5.1, 6.3], "bonds_at_the_saddle": "C–C 2.29 Å", "log10_prefactor": 12.8}, {"step": "CH* + O* → HCO*", "times": "2", "rev-vdW-DF2": [0.4, 1.68, -4.6, -1.5, 0.7], "r²SCAN+rVV10": [0.52, 1.84, -6.3, -2.9, -0.4], "optB88-vdW": [0.36, 1.69, -4.6, -1.5, 0.7], "RPBE": [0.28, 1.66, -4.4, -1.3, 0.9], "bonds_at_the_saddle": "C–O 1.81 Å", "log10_prefactor": 13.3}, {"step": "HCO* → CO* + H*", "times": "2", "rev-vdW-DF2": [-1.08, 0.34, 10.3, 10.8, 11.2], "r²SCAN+rVV10": [-1.15, 0.31, 10.7, 11.2, 11.5], "optB88-vdW": [-1.01, 0.39, 9.8, 10.4, 10.9], "RPBE": [-1.15, 0.35, 10.2, 10.8, 11.2], "bonds_at_the_saddle": "C–H 1.19 Å", "log10_prefactor": 13.9}, {"step": "C* + O* → CO*", "times": "4", "rev-vdW-DF2": [-0.96, 1.84, -6.1, -2.7, -0.3], "r²SCAN+rVV10": [-0.79, 2.03, -8.2, -4.4, -1.8], "optB88-vdW": [-1.0, 1.84, -6.1, -2.7, -0.3], "RPBE": [-1.24, 1.8, -5.7, -2.4, 0.0], "bonds_at_the_saddle": "C–O 1.86 Å", "log10_prefactor": 13.5}, {"step": "CO* + O* → CO2*", "times": "9", "rev-vdW-DF2": [0.95, 1.43, -2.1, 0.6, 2.5], "r²SCAN+rVV10": [1.12, 1.54, -3.2, -0.3, 1.7], "optB88-vdW": [0.86, 1.39, -1.6, 1.0, 2.9], "RPBE": [0.38, 1.36, -1.2, 1.3, 3.1], "bonds_at_the_saddle": "O–C 1.78 Å", "log10_prefactor": 13.2}, {"step": "CO2* → CO2(g)", "times": "9", "rev-vdW-DF2": [0.17, 0.17, 12.3, 12.4, 12.5], "r²SCAN+rVV10": [0.27, 0.27, 11.3, 11.6, 11.8], "optB88-vdW": [0.23, 0.23, 11.7, 11.9, 12.1], "RPBE": [-0.11, 0.0, 13.0, 13.1, 13.1], "log10_prefactor": 14.0}, {"step": "H* + O* → OH*", "times": "5", "rev-vdW-DF2": [0.29, 1.29, 0.6, 2.9, 4.5], "r²SCAN+rVV10": [0.29, 1.4, -0.6, 1.9, 3.7], "optB88-vdW": [0.25, 1.3, 0.4, 2.8, 4.4], "RPBE": [0.3, 1.27, 0.8, 3.1, 4.7], "bonds_at_the_saddle": "O–H 1.36 Å", "log10_prefactor": 14.2}, {"step": "2 OH* → H2O* + O*", "times": "5/2", "rev-vdW-DF2": [-0.26, 0.11, 12.1, 12.2, 12.2], "r²SCAN+rVV10": [-0.11, 0.26, 10.5, 10.9, 11.1], "optB88-vdW": [-0.26, 0.11, 12.1, 12.2, 12.2], "RPBE": [-0.53, 0.0, 13.0, 13.1, 13.1], "bonds_at_the_saddle": "O–H 1.32 Å, H–O 1.14 Å", "log10_prefactor": 13.2}, {"step": "H2O* → H2O(g)", "times": "5/2", "rev-vdW-DF2": [0.5, 0.5, 10.1, 10.8, 11.3], "r²SCAN+rVV10": [0.64, 0.64, 8.6, 9.6, 10.2], "optB88-vdW": [0.51, 0.51, 10.0, 10.7, 11.2], "RPBE": [0.08, 0.08, 13.0, 13.1, 13.1], "log10_prefactor": 15.2}]}, {"dose": "H2", "sum": "3 H2(g) + 3 O* → 3 H2O(g)", "steps": [{"step": "H2(g) → H2*", "times": "3", "rev-vdW-DF2": [-0.47, 0.0, 5.8, 5.7, 5.7], "r²SCAN+rVV10": [-0.65, 0.0, 5.8, 5.7, 5.7], "optB88-vdW": [-0.39, 0.0, 5.8, 5.7, 5.7], "RPBE": [-0.22, 0.0, 5.8, 5.7, 5.7]}, {"step": "H2* → 2 H*", "times": "3", "rev-vdW-DF2": [-0.57, 0.02, 13.0, 13.1, 13.1], "r²SCAN+rVV10": [-0.62, 0.01, 13.0, 13.1, 13.1], "optB88-vdW": [-0.53, 0.04, 13.0, 13.1, 13.1], "RPBE": [-0.53, 0.03, 13.0, 13.1, 13.1], "bonds_at_the_saddle": "H–H 1.17 Å", "log10_prefactor": 13.3}, {"step": "H* + O* → OH*", "times": "6", "values": "as above"}, {"step": "2 OH* → H2O* + O*", "times": "3", "values": "as above"}, {"step": "H2O* → H2O(g)", "times": "3", "values": "as above"}]}]}, "competing_reactions": {"fastest_steps_of_each_reactant_and_ligand": {"Rh(CH2CHCHCH2)(Cp)*": [{"step": "Rh(CH2CHCHCH2)(Cp)* → Rh(CH2CHCHCH2)* + (Cp)*", "values": "as above"}, {"step": "Rh(CH2CHCHCH2)(Cp)* → Rh(cyclo[CCHCHCHCH])(CH2CHCHCH2)* + H*", "rev-vdW-DF2": [-0.86, 0.54, 8.0, 8.8, 9.4], "r²SCAN+rVV10": [-1.03, 0.54, 7.9, 8.8, 9.3], "optB88-vdW": [-0.76, 0.58, 7.6, 8.4, 9.1], "RPBE": [-0.59, 0.69, 6.4, 7.4, 8.2], "bonds_at_the_saddle": "C–H 1.60 Å", "log10_prefactor": 13.5}, {"step": "Rh(CH2CHCHCH2)(Cp)* → Rh(CH2CHCHCH)(Cp)* + H*", "note": "Its top is the highest of several saddles.", "rev-vdW-DF2": [-0.66, 0.63, 7.7, 8.6, 9.2], "r²SCAN+rVV10": [-0.72, 0.57, 8.3, 9.0, 9.6], "optB88-vdW": [-0.61, 0.76, 6.3, 7.4, 8.1], "RPBE": [-0.7, 0.95, 4.3, 5.7, 6.7], "bonds_at_the_saddle": "C–H 1.59 Å", "log10_prefactor": 14.1}, {"step": "Rh(CH2CHCHCH2)(Cp)* → Rh(CH2CHCHCH2)Cp(g)", "rev-vdW-DF2": [2.83, 2.83, -12.5, -7.3, -3.7], "r²SCAN+rVV10": [3.29, 3.29, -17.4, -11.3, -7.1], "optB88-vdW": [2.8, 2.8, -12.2, -7.0, -3.4], "RPBE": [0.57, 0.57, 11.6, 12.6, 13.1], "log10_prefactor": 17.6}], "O2*": [{"step": "O2* → 2 O*", "values": "as above"}, {"step": "O2* → O2(g)", "rev-vdW-DF2": [1.7, 1.7, -1.0, 2.1, 4.2], "r²SCAN+rVV10": [1.71, 1.71, -1.1, 2.0, 4.1], "optB88-vdW": [1.73, 1.73, -1.3, 1.8, 3.9], "RPBE": [0.92, 0.92, 7.3, 8.9, 10.0], "log10_prefactor": 17.0}], "H2*": [{"step": "H2* → 2 H*", "values": "as above"}, {"step": "H2* → H2(g)", "values": "as above"}], "CH2CHCHCH2*": [{"step": "CH2CHCHCH2* → CH2CHCCH2* + H*", "rev-vdW-DF2": [-0.04, 0.43, 9.8, 10.3, 10.7], "r²SCAN+rVV10": [-0.06, 0.43, 9.8, 10.3, 10.7], "optB88-vdW": [0.06, 0.53, 8.7, 9.5, 10.0], "RPBE": [0.1, 0.58, 8.2, 9.0, 9.6], "bonds_at_the_saddle": "C–H 1.61 Å", "log10_prefactor": 14.1}, {"step": "CH2CHCHCH2* → CH2CHCHCH* + H*", "rev-vdW-DF2": [-0.11, 0.5, 8.8, 9.5, 10.0], "r²SCAN+rVV10": [-0.14, 0.5, 8.7, 9.4, 9.9], "optB88-vdW": [-0.01, 0.6, 7.7, 8.6, 9.2], "RPBE": [0.05, 0.65, 7.2, 8.1, 8.8], "bonds_at_the_saddle": "C–H 1.59 Å", "log10_prefactor": 13.8}, {"step": "CH2CHCHCH2* + O* → CH2CHCCH2* + OH*", "rev-vdW-DF2": [0.25, 1.4, 0.0, 2.3, 3.9], "r²SCAN+rVV10": [0.23, 1.5, -1.0, 1.5, 3.2], "optB88-vdW": [0.31, 1.49, -1.0, 1.5, 3.3], "RPBE": [0.4, 1.58, -1.9, 0.8, 2.6], "bonds_at_the_saddle": "C–H 1.46 Å, H–O 1.27 Å", "log10_prefactor": 14.6}, {"step": "CH2CHCHCH2* → CH2CHCHCH2(g)", "rev-vdW-DF2": [2.32, 2.32, -6.1, -2.0, 1.0], "r²SCAN+rVV10": [2.73, 2.73, -10.5, -5.5, -2.1], "optB88-vdW": [2.23, 2.23, -5.2, -1.1, 1.7], "RPBE": [0.99, 0.99, 8.0, 9.7, 10.9], "log10_prefactor": 18.4}], "(Cp)*": [{"step": "(Cp)* → cyclo[CCHCHCHCH]* + H*", "rev-vdW-DF2": [0.69, 1.13, 2.8, 4.7, 6.0], "r²SCAN+rVV10": [0.66, 1.16, 2.6, 4.5, 5.9], "optB88-vdW": [0.74, 1.19, 2.3, 4.2, 5.6], "RPBE": [0.74, 1.19, 2.3, 4.2, 5.6], "bonds_at_the_saddle": "C–H 1.71 Å", "log10_prefactor": 14.7}, {"step": "(Cp)* → CHCHCHCHCH*", "values": "as above"}, {"step": "(Cp)* + O* → cyclo[CCHCHCHCH]* + OH*", "rev-vdW-DF2": [0.98, 1.73, -3.6, -0.7, 1.5], "r²SCAN+rVV10": [0.95, 1.82, -4.6, -1.4, 0.8], "optB88-vdW": [1.0, 1.76, -4.0, -0.9, 1.2], "RPBE": [1.04, 1.77, -4.0, -1.0, 1.2], "bonds_at_the_saddle": "C–H 1.57 Å, H–O 1.13 Å", "log10_prefactor": 14.6}]}, "the_precursor_alone": {"about": "One dose and purge of the precursor on the clean face at 400 °C, in rev-vdW-DF2's simulation.", "gases_given_off_less_taken_up_per_nm2": {"H2(g)": 5.2, "Rh(CH2CHCHCH2)Cp(g)": -1.8, "CpH(g)": 0.04, "CH2CHCHCH2(g)": 0.021}, "left_on_each_nm2": {"CCHCHCHC*": 1.8, "CCHCHC*": 1.7}, "one_of_its_routes": "Rh(CH2CHCHCH2)Cp(g) → Rh(s) + CCHCHCHC* + CCHCHC* + 3 H2(g)", "steps": [{"step": "Rh(CH2CHCHCH2)Cp(g) → Rh(CH2CHCHCH2)(Cp)*", "values": "as above"}, {"step": "Rh(CH2CHCHCH2)(Cp)* → Rh(CH2CHCHCH2)* + (Cp)*", "values": "as above"}, {"step": "(Cp)* → CHCHCHCHCH*", "values": "as above"}, {"step": "Rh(CH2CHCHCH2)* → Rh(CH2CHCHCH)* + H*", "values": "as above"}, {"step": "Rh(CH2CHCHCH)* → Rh* + CH2CHCHCH*", "values": "as above"}, {"step": "CHCHCHCHCH* → CHCHCHCHC* + H*", "values": "as above"}, {"step": "CHCHCHCHC* → CCHCHCHC* + H*", "values": "as above"}, {"step": "CH2CHCHCH* → CH2CHCHC* + H*", "values": "as above"}, {"step": "CH2CHCHC* → CHCHCHC* + H*", "values": "as above"}, {"step": "CHCHCHC* → CCHCHC* + H*", "values": "as above"}, {"step": "2 H* → H2*, with no saddle by assumption", "times": "3", "values": "as above"}, {"step": "H2* → H2(g)", "times": "3", "values": "as above"}, {"step": "Rh* → Rh(s)", "values": "as above"}]}, "by_thermodynamics": {"about": "Each reactant's most favourable overall reaction by itself or with the film, whatever its rate, among the calculated solids and this network's gases, by rev-vdW-DF2's free energy at 300 °C.", "Rh(CH2CHCHCH2)Cp": {"reaction": "Rh(CH2CHCHCH2)Cp(g) → Rh(s) + 25/4 C(s) + 11/4 CH4(g)", "electronic energy, and free energy at 200, 300 and 400 °C with each gas at 1 bar, in eV": {"rev-vdW-DF2": [-4.74, -5.7, -5.88, -6.05], "r²SCAN+rVV10": [-4.87, -5.83, -6.01, -6.18], "optB88-vdW": [-4.88, -5.84, -6.02, -6.19], "RPBE": [-3.77, -4.73, -4.91, -5.08]}, "agreement": "The functionals agree on the sign at 300 °C, where they differ by up to 1.11 eV, or 19% of its mean size."}, "O2": {"reaction": "Rh(s) + O2(g) → RhO2(s)", "electronic energy, and free energy at 200, 300 and 400 °C with each gas at 1 bar, in eV": {"rev-vdW-DF2": [-2.83, -1.84, -1.65, -1.45], "r²SCAN+rVV10": [-3.03, -2.04, -1.85, -1.66], "optB88-vdW": [-3.05, -2.07, -1.87, -1.68], "RPBE": [-1.83, -0.85, -0.65, -0.46]}, "agreement": "The functionals agree on the sign at 300 °C, where they differ by up to 1.22 eV, or 81% of its mean size."}, "H2": "none"}, "decomposition_in_the_gas": {"method": "Single points in Gaussian bases in our DFT code, on PBE0-D3(BJ) structures, for the single steps that a search with the learned potential OrbMol-v2 found likeliest. Saddles have transition-state theory's rates, and bonds that break without one a ceiling, from rejoining at every collision. The rates are for 10 Pa of the vapour in 100 Pa of N2, and are forward ones alone, so less is lost where the products rejoin. Surfaces, chains and routes of several steps aren't counted, and can be far faster. Against 5 measured rates of silanes' and aluminium alkyls' eliminations at high pressure, the rates were off by a mean factor of 18.1 in ωB97M-V, 19.8 in PBE0-D3(BJ) and 86.0 in r²SCAN-D4. As free-energy barriers, in ωB97M-V, 8 differences between them of over 0.2 eV (0.68 on average) were 29% off, and 100% had the right sign. So ωB97M-V missed our pass mark (tenfold, with differences under 50% off and 85% right in sign). No transition metal's rate was checked, nor the slowing at low pressure. These rates aren't in the simulation.", "Rh(CH2CHCHCH2)Cp": {"fastest_at_400_°C": "Rh(CH2CHCHCH2)Cp → RhCp + CH2CHCHCH2", "doubts": ["Some of these results are doubtful; see the notes after them."], "log10 of a ceiling on the calculated channels' forward rate per second at 200, 300 and 400 °C": {"ωB97M-V": [-13.3, -7.4, -3.3], "PBE0-D3(BJ)": [-15.5, -9.2, -4.9], "r²SCAN-D4": [-17.8, -11.2, -6.5], "ωB97M(2)": [-20.0, -13.0, -8.1], "CCSD(T)": [-18.4, -11.7, -6.9]}, "notes_on_the_results": {"doubts": ["The fastest channel, Rh(CH2CHCHCH2)Cp → RhCp + CH2CHCHCH2, needs a change of spin, so its real rate may be lower by many powers of ten.", "ωB97M-V's energy of Rh(CH2CHCHCH2)Cp → RhCp + CH2CHCHCH2 is 47 kJ/mol below CCSD(T)'s 361 (both electronic), so the main value is unsure."]}}, "O2": {"fastest_at_400_°C": "O2 → 2 O", "log10 of a ceiling on the calculated channels' forward rate per second at 200, 300 and 400 °C": {"ωB97M-V": [-48.3, -38.7, -32.0], "PBE0-D3(BJ)": [-49.1, -39.4, -32.5], "r²SCAN-D4": [-51.4, -41.2, -34.1], "ωB97M(2)": [-47.9, -38.4, -31.7], "CCSD(T)": [-45.8, -36.6, -30.2]}}, "H2": {"fastest_at_400_°C": "H2 → 2 H", "log10 of a ceiling on the calculated channels' forward rate per second at 200, 300 and 400 °C": {"ωB97M-V": [-39.8, -31.6, -25.8], "PBE0-D3(BJ)": [-38.0, -30.1, -24.5], "r²SCAN-D4": [-39.4, -31.3, -25.6], "ωB97M(2)": [-39.8, -31.6, -25.8], "CCSD(T)": [-40.2, -31.9, -26.1]}}}}, "simulated_growth": {"about": "Simulated every 25 °C. Growth is the metal's atoms a nm² in the last cycle, and counts from 0.15. It's unlimited, as in chemical vapour deposition, if it's over 30 or if a dose of the precursor by itself still deposits over a quarter as much after 200 to 1,900 s of it, on the shared steps, which lack any traps or routes that this cycle's add. That deposit may then still be changing, by tenfold or more. What one reactant deposits otherwise is named at about that share, and etching is a net loss of the metal. Such rates assume an endless supply of gas. Self-limited growth needn't be saturated, since the cycle may clear the residues that stop a reactant by itself. A window is where growth is self-limited, the metal's share of the deposit is within 9 at.% of the film's, the precursor doesn't go on depositing with its residues, and no foreign solid is named. One is named only if it's favoured at the end of every dose (in unlimited growth, of the precursor's), among the elements and the incomplete set of compounds, nearly all binary, that were calculated. The face also has to hold over one atom a nm² of each of its foreign elements, even if only in whole ligands, so a solid may be favoured within a window too. Of several, the one that gains most for each of its atoms is named, though another may be more stable. Where the cycles swing, and no solid passes that test in all of them, one that passes it in over half of them is named. Wherever growth passed those tests as self-limited, up to five cycles were also run with the precursor's dose 100 times as long, and likewise with that of any co-reactant with Al or Zn. The precursor's part of a deposit is its metal, and that co-reactant's is all the rest. Unless that part was then under 4.5 atoms a nm², or under 7.5 times the usual growth, whole runs followed with the dose 10 and 100 times as long, and one that swings gives its mean. A rise from one length to the next is steep if each usual dose's length adds over 0.15 atoms a nm², and over a quarter of the usual growth. Growth doesn't count as self-limited where that part passes 45 atoms a nm² (80 for the precursor on a metal, with a co-reactant of Si or B, or with one of Al or Zn where the precursor alone deposits under 0.15) with or after a steep rise, even if it then levels off. Where the hundredfold dose gave under 45, but over 13.5 and over 22.5 times the usual growth, a dose 1,000 times as long was run too, which counts only if its own rise is steep. All those runs start from the clean face, which a longer dose can poison sooner, so a rise can be missed. The amounts are given up to 400 °C, and not for the further runs. All four functionals put every checked deposition from a halide, a carbonyl or RuO4 too far uphill, by about half of its enthalpy's mean size, so a lack of growth, or etching, may be false even where they agree.", "doubt": "As the precursor lands, a ligand already lets go of much of its hold on the metal, so its binding includes that, and its first barriers aren't those of the whole molecule. Whether a search finds such a form is partly chance, and can make similar precursors' binding differ by over 2 eV. The precursor's carbon has no sink in the model's main runs, so any that stays shuts the face, and limits the growth by assumption. A lack of deposition by the precursor alone, or a window's upper end, is therefore no sign that it's stable. In the other limit, if its carbon can also become graphite with no barrier, which may be too easy, the precursor alone first goes on depositing at 450 °C in rev-vdW-DF2. Only bare C atoms and chains become graphite, so any other fragments can jam the face, and delay that by over 100 K. RhO2 leaves as fast as its vapour pressure in the model allows at 350 to 400 °C in RPBE. That rate is an upper bound, and the pressure can be several powers of ten off, so any etching, onset or end of growth there is unsure. Up to 400 °C the film is etched as RhO2 in only some functionals (400 °C in RPBE), so that may be their error. At 400 °C that gas's vapour pressure is about 1e-16 Pa in rev-vdW-DF2, 1e-21 Pa in r²SCAN+rVV10, 1e-17 Pa in optB88-vdW and 1e-4 Pa in RPBE.", "rev-vdW-DF2": {"outcomes": {"50 to 75 °C": "no growth of Rh", "100 to 600 °C": "self-limited growth", "625 to 650 °C": "unlimited growth, with solid C favoured"}, "°C": [100, 150, 200, 250, 300, 350, 400], "Rh in a cycle": [0.29, 2.8, 2.5, 2.1, 1.9, 1.8, 1.9], "Rh from the precursor alone, with no sink for its carbon": [0, 0, 0, 0, 0, 0, 0.0073], "Rh from the precursor alone, if its residues can form solids, and its carbon graphite, with no barrier": [0, 0, 0, 0, 0.0086, 0, 0], "still_changing_in_the_last_cycle": "100 °C", "earlier_cycles_that_did_grow_where_the_last_doesn't,_if_ten_or_more": {"50 °C": 10}, "C left in broken ligands by its first dose": [12, 13, 14, 15, 15, 16, 16], "at_75_°C_where_the_cycles_give_no_growth": {"left_on_each_nm2": {"O*": 5.3, "CHCHC*": 3.3, "CCHC*": 1.6, "H*": 1.3}, "most_limiting_step": "None was confirmed. Making CH3CO* → CO* + CH3* ten times faster both ways raises the growth a few cycles later from 4e-05 to 9.5e-05, the most of 32 tried that pile up no residue, but that gain fades. Over the last 20 of 200 more cycles the mean growth is 5.8e-05 with that haste, and 5.4e-05 without. No other step was followed so long."}}, "r²SCAN+rVV10": {"outcomes": {"50 °C": "no growth of Rh, with solid Rh2O3 favoured", "75 to 125 °C": "no growth of Rh", "150 to 600 °C": "self-limited growth", "625 to 650 °C": "unlimited growth, with solid C favoured"}, "°C": [100, 150, 200, 250, 300, 350, 400], "Rh in a cycle": [0, 1.6, 3.6, 3.2, 2.6, 2.2, 2.1], "Rh from the precursor alone, with no sink for its carbon": [0, 0, 0, 0, 0, 0, 0], "Rh from the precursor alone, if its residues can form solids, and its carbon graphite, with no barrier": [0, 0, 0, 0, 0.011, 0, 0], "earlier_cycles_that_did_grow_where_the_last_doesn't,_if_ten_or_more": {"50 °C": 19}, "C left in broken ligands by its first dose": [15, 15, 15, 16, 17, 17, 18], "at_125_°C_where_the_cycles_give_no_growth": {"left_on_each_nm2": {"H*": 4.4, "CHCHC*": 3.5, "O*": 2.8, "CCHC*": 1.9}, "most_limiting_step": "CH3CH2CH2* + H* → CH3CH2CH3*, in the dose and purge of H2. Its barrier on the bare face is 0.67 eV. Made ten times faster both ways, it raises the growth a few cycles later from 0.0017 to 0.0034, the most of 35 tried that pile up no residue. Over the last 20 of 200 more cycles the mean growth is 0.0022 with that haste, and 0.00027 without."}}, "optB88-vdW": {"outcomes": {"50 to 125 °C": "no growth of Rh", "150 to 550 °C": "self-limited growth", "575 to 650 °C": "unlimited growth, with solid C favoured"}, "°C": [100, 150, 200, 250, 300, 350, 400], "Rh in a cycle": [0.04, 0.66, 2.3, 2.1, 1.9, 1.9, 1.8], "Rh from the precursor alone, with no sink for its carbon": [0.015, 0, 0, 0, 0, 0, 0.0091], "Rh from the precursor alone, if its residues can form solids, and its carbon graphite, with no barrier": [0.015, 0, 0, 0, 0.0079, 0, 0], "still_changing_in_the_last_cycle": "100 °C", "earlier_cycles_that_did_grow_where_the_last_doesn't,_if_ten_or_more": {"100 °C": 33, "125 °C": 26}, "C left in broken ligands by its first dose": [7.2, 12, 13, 14, 14, 14, 14], "at_125_°C_where_the_cycles_give_no_growth": {"left_on_each_nm2": {"CHCCH*": 4.9, "O*": 2.5}, "most_limiting_step": "CHCCH* → CHC* + CH*, in the dose and purge of H2. Its barrier on the bare face is 1.35 eV. Made ten times faster both ways, it raises the growth a few cycles later from 0.06 to 0.28, the most of 56 tried that pile up no residue. Over the last 20 of 200 more cycles the mean growth is 0.48 with that haste, and 0.06 without."}}, "RPBE": {"outcomes": {"50 °C": "self-limited growth", "75 to 150 °C": "no growth of Rh, with solid C favoured", "175 to 200 °C": "self-limited growth, with solid C favoured", "225 to 375 °C": "self-limited growth", "400 to 650 °C": "etching"}, "°C": [100, 150, 200, 250, 300, 350, 400], "Rh in a cycle": [0.014, 0.1, 0.66, 1.3, 1.2, 0.94, -0.62], "Rh from the precursor alone, with no sink for its carbon": [0, 0, 0, 0, 0, 0, 0], "Rh from the precursor alone, if its residues can form solids, and its carbon graphite, with no barrier": [0, 0, 0, 0.0086, 0, 0.059, 1.7], "still_changing_in_the_last_cycle": "50 to 75 °C", "earlier_cycles_that_did_grow_where_the_last_doesn't,_if_ten_or_more": {"75 °C": 41, "100 °C": 10}, "C left in broken ligands by its first dose": [4.3, 8.5, 9.8, 11, 10, 8.9, 7.5]}, "rev-vdW-DF2, if every adsorbate crowds every other": {"50 to 75 °C": "no growth of Rh, with solid RhO2 favoured", "100 °C": "no growth of Rh, with solid C favoured", "125 °C": "no growth of Rh", "150 to 275 °C": "self-limited growth, with solid C favoured", "300 to 575 °C": "self-limited growth", "600 to 650 °C": "unlimited growth, with solid C favoured"}}, "one_simulated_cycle": {"about": "Cycle 3 of rev-vdW-DF2's simulation at 250 °C, on each nm². Only the largest amounts are given.", "doses": [{"dose": "Rh(CH2CHCHCH2)Cp", "gases_given_off_less_taken_up": {"H2(g)": 5.1, "Rh(CH2CHCHCH2)Cp(g)": -2.1, "CpH(g)": 0.79, "CH2CHCHCH2(g)": 0.017}, "left_after_its_purge": {"CCHCHC*": 1.8, "CCHCHCHC*": 1.3, "CHCCHC*": 0.24, "CCHC*": 0.059}}, {"dose": "O2", "gases_given_off_less_taken_up": {"O2(g)": -23, "CO2(g)": 15, "H2O(g)": 3.1, "H2(g)": 0.88}, "left_after_its_purge": {"O*": 13}}, {"dose": "H2", "gases_given_off_less_taken_up": {"H2(g)": -13, "H2O(g)": 13}, "left_after_its_purge": {}}]}, "simulated_window_up_to_400_°C": {"rev-vdW-DF2": "100 to 400 °C", "r²SCAN+rVV10": "150 to 400 °C", "optB88-vdW": "150 to 400 °C", "RPBE": "50 and 225 to 375 °C", "agreement": "All have one, and share 225 to 375 °C.", "rev-vdW-DF2, if every adsorbate crowds every other": "300 to 400 °C", "rev-vdW-DF2, if the steps whose tops weren't found have no barrier": "100 to 400 °C", "what the precursor's own deposition leaves of each window if its carbon can also become graphite with no barrier": {"rev-vdW-DF2": "100 to 400 °C", "r²SCAN+rVV10": "150 to 400 °C", "optB88-vdW": "150 to 400 °C", "RPBE": "50 and 225 to 350 °C"}, "caveat": "Within rev-vdW-DF2's window, a long dose of the precursor by itself favours solid C. It might go on decomposing on that solid, which the model can't show, so a real window may end far lower.", "solids_within_a_cycle": "At 250 °C rev-vdW-DF2 favours solid C after Rh(CH2CHCHCH2)Cp, by 0.92 eV an atom; and RhO2 after O2, by 0.38 eV an atom. The model keeps such atoms on top, for another dose to remove, so a real film may be less pure, or that solid.", "self-limited growth, without the window's other conditions": {"rev-vdW-DF2": "100 to 400 °C", "r²SCAN+rVV10": "150 to 400 °C", "optB88-vdW": "150 to 400 °C", "RPBE": "50 and 175 to 375 °C"}}}